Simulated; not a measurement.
{"formula": "As2Se3", "space_group": "C2/m", "property": "a dopant's or impurity's charge states, levels and formation energy", "of": {"defect": "interstitial B"}, "series": ["Guests between the atoms in As2Se3 (C2/m)", "B between the atoms in different crystals"], "results": {"r²SCAN+rVV10": {"method": {"name": "r²SCAN+rVV10 supercell at one k-point, searched from several starting structures in PBEsol, corrected for its size, and set against HSE06's band edges, with the energies of the states that are stable or nearly so from a larger supercell of 100 atoms at four k-points", "program": "VASP 6.6.1 for the supercells and the alignment of the band edges, and our DFT code for the host's permittivities, gap in HSE06 and competing phases, with our own scripts for the search, the relaxations and the size correction", "known_error": "As it's run here, against 10 measured levels of interstitials (all in Si or Ge), this method was 0.08 eV off on average, or 7% of the gap (18% at worst), where guessing mid-gap is 27% off. Any that it didn't find in the gap (2) count as at its edge. That passed our mark. For impurities of all sorts it missed our pass mark in Ge, since it lacked over a fifth of the levels and it often mistook the change from one guest to another: 29 levels were 24% of the gap off on average, and mostly too high. The tests of the method as it's run here weren't blind: the calculation, and our rules for which values count, were refined after results on those cases had been seen, though nothing was fitted to them. Formation energies were checked only for 8 interstitial 3d metals in Si, and were 0.43 eV (16%) from measured ones on average, and mostly too low.", "formation_energies": "They are VASP's, all lowered by 0.01 eV, which is our DFT code's difference from it on single points at a charge of +1, each with its own elements. That is because VASP's PAW files here are lighter."}, "values": {"host_band_gap_in_HSE06_eV": 1.06, "stable_charges": [3, 1, -3], "further_charges_may_be_stable": true, "transition_levels": [{"charges": "+3/+1", "above_valence_band_eV": 0.24, "below_conduction_band_eV": 0.82}, {"charges": "+1/-3", "above_valence_band_eV": 0.84, "below_conduction_band_eV": 0.22}], "formation_energy_with_fermi_level_at_valence_band_top_eV": {"+3": -0.22, "+2": 0.35, "+1": 0.27, "-1": 2.01, "-2": 3.22, "-3": 3.65}, "formation_energy_with_fermi_level_in_mid_gap_eV": 0.8, "growth_for_these_energies": {"favours_the_defect": "most", "chemical_potentials_from_elements_at_0_K_eV": {"B": -0.27}, "in_equilibrium_with": ["elemental As", "solid BSe from our own calculations"]}}, "bader_charges": {"method": "Bader's partition of r²SCAN+rVV10's density in our DFT code, on VASP's structures and spins, in units of e. They are usually much smaller than formal charges.", "by_the_cell's_charge": {"+3": {"guest": 0.72, "nearest_neighbours": [{"element": "As", "count": 1, "mean_charge": 0.44, "in_the_perfect_crystal": 0.66}, {"element": "Se", "count": 3, "mean_charge": -0.38, "in_the_perfect_crystal": -0.41}]}, "+1": {"guest": 0.63, "nearest_neighbours": [{"element": "As", "count": 1, "mean_charge": 0.39, "in_the_perfect_crystal": 0.66}, {"element": "Se", "count": 3, "mean_charge": -0.43, "in_the_perfect_crystal": -0.41}]}, "−3": {"guest": 0.63, "nearest_neighbours": [{"element": "As", "count": 1, "mean_charge": 0.29, "in_the_perfect_crystal": 0.54}, {"element": "Se", "count": 3, "mean_charge": -0.52, "in_the_perfect_crystal": -0.39}]}}}, "second_code": {"method": "Our DFT code repeated the stable states in r²SCAN+rVV10 as single points on VASP's structures and spins, with its own PAW files and its own energies of the elements. It then searched each for a lower electronic state, with the spin free and the atoms held. The structures, the band edges, any change in a larger supercell and any hydrogen-like estimate are taken from the first calculation, so those aren't checked.", "levels_above_valence_band": {"(+3/+1)": {"VASP_eV": 0.24, "dft_eV": 0.24, "difference_as_percent_of_the_gap": 0.0}, "(+1/−3)": {"VASP_eV": 0.84, "dft_eV": 0.84, "difference_as_percent_of_the_gap": 0.0}}, "formation_energy_from_the_elements_in_mid_gap": {"VASP_eV": 0.55, "difference_as_percent": -2.4}, "search_by_charge": {"+3": "It found no state more than 0.05 eV lower.", "+1": "It found no state more than 0.05 eV lower.", "−3": "It found no state more than 0.05 eV lower."}}}, "HSE06": {"method": {"name": "HSE06 supercell at one k-point, with the atoms relaxed from where r²SCAN+rVV10 left them after a search in PBEsol, and also from where the other hybrid did, and corrected for its size, with r²SCAN+rVV10's changes of energy in a larger supercell of 100 atoms at four k-points", "program": "Our DFT code, after the semilocal runs in VASP 6.6.1, with our own scripts for the search, the relaxations and the size correction", "known_error": "As it's run here, against 9 measured levels of interstitials (all in Si or Ge), this method was 0.13 eV off on average, or 12% of the gap (28% at worst), where guessing mid-gap is 26% off. Any that it didn't find in the gap (2) count as at its edge. That missed our pass mark, since it lacked over a fifth of the levels. It gave no value for 1 more. For impurities of all sorts it missed our pass mark in Ge, since it lacked over a fifth of the levels and it often mistook the change from one guest to another: 30 levels were 24% of the gap off on average, and mostly too high. The tests of the method as it's run here weren't blind: the calculation, and our rules for which values count, were refined after results on those cases had been seen, though nothing was fitted to them."}, "values": {"host_band_gap_eV": 1.02, "stable_charges": [3, 1, -3], "transition_levels": [{"charges": "+3/+1", "above_valence_band_eV": 0.28, "below_conduction_band_eV": 0.75}, {"charges": "+1/-3", "above_valence_band_eV": 0.78, "below_conduction_band_eV": 0.24}]}}, "DD-RSH-CAM": {"method": {"name": "DD-RSH-CAM supercell at one k-point, with the atoms relaxed from where r²SCAN+rVV10 left them after a search in PBEsol, and also from where the other hybrid did, and corrected for its size, with r²SCAN+rVV10's changes of energy in a larger supercell of 100 atoms at four k-points", "program": "Our DFT code, after the semilocal runs in VASP 6.6.1, with our own scripts for the search, the relaxations and the size correction", "known_error": "As it's run here, against 9 measured levels of interstitials (all in Si or Ge), this method was 0.23 eV off on average, or 20% of the gap (54% at worst), and mostly too high, where guessing mid-gap is 26% off. Any that it didn't find in the gap (2) count as at its edge. That missed our pass mark, since it lacked over a fifth of the levels. It gave no value for 1 more. For impurities of all sorts it missed our pass mark in Ge, since it lacked over a fifth of the levels and it often mistook the change from one guest to another: 30 levels were 23% of the gap off on average, and mostly too high. The tests of the method as it's run here weren't blind: the calculation, and our rules for which values count, were refined after results on those cases had been seen, though nothing was fitted to them."}, "values": {"host_band_gap_eV": 0.94, "stable_charges": [3, 1, -3], "further_charges_may_be_stable": true, "transition_levels": [{"charges": "+3/+1", "above_valence_band_eV": 0.26, "below_conduction_band_eV": 0.68}, {"charges": "+1/-3", "above_valence_band_eV": 0.79, "below_conduction_band_eV": 0.15}]}}}, "formation_energy_from_the_elements_in_mid_gap": {"about": "The guest comes from its element at 0 K, and any atom that it replaces returns to its own, so no compound limits their chemical potentials. The Fermi level is in the middle of HSE06's gap, and each method has its own lowest charge there. The elements have r²SCAN's structures and magnetic orders in each method, but for weak moments and moves worth under 0.05 eV, and any change that r²SCAN found in a larger supercell is added in each. Unless it's noted otherwise, the r²SCAN and rev-vdW-DF2 values are VASP's, shifted by our DFT code's difference from it on single points in r²SCAN. The HSE06 value comes from the same code and supercells as its levels, with no dispersion forces. The rev-vdW-DF2 value comes from single points in VASP on r²SCAN's structures and spins, at each charge within 0.5 eV of the lowest in r²SCAN. HSE06's and rev-vdW-DF2's formation energies haven't been checked against measurements.", "r²SCAN+rVV10": {"program": "VASP, shifted towards our DFT code", "charge": 1}, "HSE06": {"program": "our DFT code", "charge": 1, "energy_eV": 0.41, "by_charge_with_fermi_level_at_valence_band_top_eV": {"+3": -0.66, "+1": -0.1, "−3": 3.0}}, "rev-vdW-DF2": {"program": "VASP, shifted towards our DFT code", "charge": 1, "energy_eV": 0.63}}, "explaining_quantities": {"about": "These are for the first supercell, and the charges that came out stable, except those whose energy is only an estimate. Each functional relaxes from the last one's structure, and stops once it's predicted to gain under 8 meV more (16 in r²SCAN, after its first step), so distances may be a few hundredths of an Å off its own minimum, or still the last one's. One k-point can split bonds that should be equal, by as much as 6% for a soft centre in a narrow gap, and so a splitting of that size doesn't show a real distortion. A guest's move off its site may be false too. Orbitals are Kohn–Sham ones at the supercell's one k-point, which misses the band edges, and count from that functional's own valence-band top with no correction for the cell's charge, so they aren't transition levels. The nearest atoms needn't all be bonded.", "host_band_edges_on_r²SCAN+rVV10's_structure_with_the_mean_potentials_aligned": {"r²SCAN+rVV10": {"valence_band_top_eV": 0.0, "conduction_band_bottom_eV": 0.74}, "HSE06": {"valence_band_top_eV": -0.15, "conduction_band_bottom_eV": 0.91}}, "host_static_permittivity_in_r²SCAN_principal_values": [13.2, 77.5, 100.7], "r²SCAN+rVV10": {"moments_and_shares": "within VASP's atomic spheres", "by_charge": {"+3": {"nearest_atoms_Å": {"Se": [2.04, 2.07, 2.07], "As": [2.04]}, "largest_move_of_a_host_atom_Å": 0.96, "the_cell's_moment_μB": 0, "highest_filled_orbital": {"eV": -0.21, "percent_on_the_guest": 0}, "lowest_empty_orbital": {"eV": 0.87, "percent_on_the_guest": 2}}, "+1": {"nearest_atoms_Å": {"Se": [2.05, 2.09, 2.09], "As": [2.11]}, "largest_move_of_a_host_atom_Å": 1.48, "the_cell's_moment_μB": 0, "highest_filled_orbital": {"eV": -0.1, "percent_on_the_guest": 1}, "lowest_empty_orbital": {"eV": 0.98, "percent_on_the_guest": 0}}, "-3": {"nearest_atoms_Å": {"Se": [2.06, 2.07, 2.07], "As": [2.1]}, "largest_move_of_a_host_atom_Å": 1.72, "the_cell's_moment_μB": 0, "highest_filled_orbital": {"eV": 0.2, "percent_on_the_guest": 0}, "lowest_empty_orbital": {"eV": 1.05, "percent_on_the_guest": 0}}}}, "HSE06": {"moments_and_shares": "Hirshfeld's and Voronoi's, in our DFT code", "by_charge": {"+3": {"nearest_atoms_Å": {"As": [2.03], "Se": [2.04, 2.06, 2.06]}, "largest_move_of_a_host_atom_Å": 0.96, "the_cell's_moment_μB": 0, "highest_filled_orbital": {"eV": -0.24, "percent_on_the_guest": 1}, "lowest_empty_orbital": {"eV": 1.33, "percent_on_the_guest": 1}}, "+1": {"nearest_atoms_Å": {"Se": [2.04, 2.07, 2.07], "As": [2.1]}, "largest_move_of_a_host_atom_Å": 1.48, "the_cell's_moment_μB": 0, "highest_filled_orbital": {"eV": -0.12, "percent_on_the_guest": 2}, "lowest_empty_orbital": {"eV": 1.33, "percent_on_the_guest": 0}}, "-3": {"nearest_atoms_Å": {"Se": [2.05, 2.05, 2.05], "As": [2.1]}, "largest_move_of_a_host_atom_Å": 1.72, "the_cell's_moment_μB": 0, "highest_filled_orbital": {"eV": 0.14, "percent_on_the_guest": 1}, "lowest_empty_orbital": {"eV": 1.37, "percent_on_the_guest": 0}}}}, "DD-RSH-CAM": {"moments_and_shares": "Hirshfeld's and Voronoi's, in our DFT code", "by_charge": {"+3": {"nearest_atoms_Å": {"As": [2.03], "Se": [2.04, 2.06, 2.06]}, "largest_move_of_a_host_atom_Å": 0.96, "the_cell's_moment_μB": 0, "highest_filled_orbital": {"eV": -0.23, "percent_on_the_guest": 1}, "lowest_empty_orbital": {"eV": 1.23, "percent_on_the_guest": 1}}, "+1": {"nearest_atoms_Å": {"Se": [2.04, 2.08, 2.08], "As": [2.11]}, "largest_move_of_a_host_atom_Å": 1.5, "the_cell's_moment_μB": 0, "highest_filled_orbital": {"eV": -0.12, "percent_on_the_guest": 2}, "lowest_empty_orbital": {"eV": 1.25, "percent_on_the_guest": 0}}, "-3": {"nearest_atoms_Å": {"Se": [2.05, 2.05, 2.05], "As": [2.1]}, "largest_move_of_a_host_atom_Å": 1.71, "the_cell's_moment_μB": 0, "highest_filled_orbital": {"eV": 0.16, "percent_on_the_guest": 1}, "lowest_empty_orbital": {"eV": 1.29, "percent_on_the_guest": 0}}}}}, "structure": {"host": {"relaxed_in": "r²SCAN+rVV10", "relaxed_by": "our DFT code", "cell": {"a": 13.681, "b": 3.733, "c": 9.505, "beta": 94.74}, "sites": [["As", "4i", 0.1153, 0, 0.4327], ["As", "4i", 0.2954, 0, 0.8623], ["Se", "4i", 0.131, 0, 0.966], ["Se", "4i", 0.2728, 0, 0.3345], ["Se", "4i", 0.4666, 0, 0.7111]], "starting_structure": "a measured one from the Crystallography Open Database"}, "defect_in_r²SCAN+rVV10": {"supercell_vectors_Å": [[-0.808, 0.0, 9.471], [6.841, -9.333, 0.016], [6.841, 9.333, 0.016]], "the_16_nearest_atoms_from_the_guest_by_charge_Å": {"+3": [["Se", 1.4, 0.0, -1.48], ["As", -1.77, 0.0, -1.01], ["Se", 0.05, 1.74, 1.13], ["Se", 0.05, -1.74, 1.13], ["Se", -3.34, 0.0, 0.85], ["As", -2.16, 1.92, 2.23], ["As", -2.15, -1.92, 2.24], ["Se", -1.99, -1.94, -2.38], ["Se", -1.99, 1.95, -2.38], ["As", 0.53, -1.9, -3.2], ["As", 0.53, 1.9, -3.21], ["As", 1.36, 0.0, 3.61], ["As", -0.88, 3.89, -0.6], ["As", -0.89, -3.89, -0.6], ["Se", 3.52, 1.87, 0.77], ["Se", 3.52, -1.87, 0.77]], "+1": [["Se", 1.62, 0.0, -1.25], ["Se", 0.23, 1.69, 1.21], ["Se", 0.23, -1.69, 1.21], ["As", -1.85, 0.0, -1.01], ["Se", -1.39, 1.99, -2.41], ["Se", -1.39, -2.0, -2.4], ["Se", -3.14, 0.0, 1.51], ["As", -1.85, 1.84, 2.49], ["As", -1.85, -1.85, 2.49], ["As", 1.01, 1.9, -3.02], ["As", 1.01, -1.9, -3.02], ["As", -0.54, 3.79, -0.46], ["As", -0.54, -3.79, -0.46], ["As", 1.81, 0.0, 3.64], ["Se", 1.82, -3.72, -1.45], ["Se", 1.82, 3.72, -1.45]], "-3": [["Se", 2.01, 0.01, -0.46], ["Se", -0.86, -1.69, -0.82], ["Se", -0.87, 1.7, -0.81], ["As", -0.31, 0.0, 2.08], ["As", 1.29, -1.85, -2.19], ["As", 1.31, 1.87, -2.18], ["Se", 1.25, 1.83, 2.39], ["Se", 1.25, -1.82, 2.41], ["As", 0.22, 3.44, 0.81], ["As", 0.25, -3.46, 0.82], ["As", -3.65, 0.0, 1.43], ["Se", 0.48, 0.01, -3.89], ["Se", -2.45, -1.93, 2.73], ["Se", -2.45, 1.95, 2.73], ["Se", 2.24, -3.69, -0.52], ["Se", 2.22, 3.71, -0.51]]}}}, "notes": {"on all the methods": ["Charges from +3 to −3 were calculated, in a supercell of 50 atoms whose images lie 9.5 Å apart. There, at one mean-value k-point, away from Γ, VASP relaxed 162 defect structures with PBEsol, and then, with r²SCAN+rVV10, the best at each charge that the defect held. A relaxation stops, often at its first step in the second functional, once it is predicted to gain under 4 meV more in the first or 8 meV in the second (16 after its first step), and that gain is counted. One that runs out of steps may have up to 50 meV left. The size correction (after Kumagai and Oba) uses a static permittivity of 13 to 101 by axis. Of the structures in PBEsol, 60 began from random places, at charges of +3, +2, +1, −2 and −3, and 14 of these came to no usable end. Where PBEsol left other forms near the best there, the lowest few were relaxed in r²SCAN+rVV10 too. Last, ten in PBEsol began from the best structure of a nearby charge, which led to a lower state at a charge of 0 and −1. That stage, with its finds carried to nearby charges, lowered the first supercell's own state by 0.08 eV at +2, 0.13 eV at +1, 0.24 eV at 0 and 0.51 eV at −1. Since the first supercell's size can decide between close structures, one more of them, at a charge of +3, was relaxed in r²SCAN+rVV10 in a larger one too. No clearly lower state came of that.", "At a charge of −1 and −3 at least one starting structure didn't settle, or moved atoms too far out for this cell, and is left out. That near the valence-band top, and at so high a charge, (+3/+1) may not lie in the gap at all, given the error of the correction for the cell's size. That near the conduction-band bottom, and at so high a charge, (+1/−3) may not lie in the gap at all, given the error of the correction for the cell's size.", "Only its likeliest places and some random ones were calculated, so a lower one may have been missed.", "A guest that takes a host atom's site, and leaves that atom between the others, can count as this defect too, but the search often misses such forms. The values aren't compared with those of the two as separate defects, which may cost less.", "At a charge of −3 it has in effect taken one As's site in the first supercell, so the atom without a site is the host's.", "Only the nearest neighbours are listed, so longer bonds may be left out.", "Every value leaves out spin–orbit coupling, which in r²SCAN+rVV10 hardly changes the host's gap.", "The host was relaxed with its symmetry kept. On a coarser k-mesh that both codes took, VASP's gap with the supercell's PAW files differs from our DFT code's in HSE06 by −0.013 eV (−1.2%), and in DD-RSH-CAM by +0.009 eV (+0.9%).", "DD-RSH-CAM's share of exact exchange comes from the electronic permittivity in r²SCAN, and wasn't made self-consistent. Fitted to the screening in the random-phase approximation on r²SCAN's bands, its inverse range is 1.22 Å⁻¹.", "The search can still miss a lower structure. In 91 settled defects of a random sample, twelve further random starting structures at each charge that they held lowered the least energy at some Fermi level by over 0.1 eV in 11, in r²SCAN's first supercell. The median of those falls was 0.4 eV (17% of the gap), and the largest 1.9 eV. Counting unstable charges too, 27 of 424 states fell by over 0.1 eV. This record's values include no such further random structures.", "At a charge of +2, +1 and 0, the search's last stage replaced its earlier state, for a gain of under 0.5 eV. That earlier state could still be the lower in a larger supercell or a hybrid.", "To scale any error here, 0.1 eV is 9.4% of this crystal's gap in HSE06. The tests and other runs of ours that the methods' notes cite mostly used earlier builds of the programs."], "on r²SCAN+rVV10": ["Aligned by the mean electrostatic potential, HSE06's valence-band top lies 0.15 eV below r²SCAN+rVV10's, and its conduction-band bottom 0.17 eV above r²SCAN+rVV10's, whose gap is 0.74 eV with the supercell's settings. Unless it is said below, a deep level stays put while those edges move, so its depth changes by that edge's shift.", "With r²SCAN+rVV10, VASP also relaxed the states that are stable or nearly so in a larger supercell, of 100 atoms whose images lie 13.7 Å apart, and corrected them likewise. That changed their energies by +0.16 eV at +3, +0.16 eV at +2, +0.08 eV at +1, +0.02 eV at 0, +0.06 eV at −1, +0.31 eV at −2 and +0.08 eV at −3. In that cell they and the perfect crystal were last relaxed with four k-points in place of one, which by itself changed their energies by up to 0.11 eV, except that a state with a trapped or a widely spread carrier kept one, and takes that change from a state without it. The results include those changes, while the structures and the relaxation that follows a capture are the first cell's. Any other charge takes the change of the nearest one that was repeated. Counting from the valence-band top, the first cell alone gave (+3/+1) at 0.28 eV; (+1/−3) at 0.84 eV. For the charge −3 the larger cell seems to have fallen into a lower form. Relaxed again in r²SCAN+rVV10 from DD-RSH-CAM's structure, the first cell reaches a like one, 0.31 eV below its earlier state. So at that charge r²SCAN+rVV10's structure, orbitals and any capture are that form's, as are any single points on it, while its energy is still the larger cell's.", "The level (+3/+1) takes more than one electron at once (negative U), and there the charge +2 lies 0.32 eV higher. The level (+1/−3) takes more than one electron at once (negative U), and there the charge 0 lies 0.22 eV higher by a hydrogen-like estimate, −1 lies 0.05 eV higher and −2 lies 0.41 eV higher.", "At a charge of +3, it has 1 As at 2.04 Å and 3 Se at 2.04 to 2.07 Å, and one As atom has moved 1.0 Å away from it. At a charge of +1, it has 3 Se at 2.05 to 2.09 Å and 1 As at 2.11 Å, and one As atom has moved 1.5 Å away from it. At a charge of −3, it has 3 Se at 2.06 Å and 1 As at 2.10 Å, and one As atom has moved 1.7 Å away from it.", "At a charge of −1 it or the atoms near it can rearrange, but the best such structure that was found misses being stable by 0.05 eV where it comes nearest: it has 1 As at 2.06 Å and 3 Se at 2.06 to 2.10 Å, and one As atom has moved 1.6 Å away from it.", "From its element at 0 K, whatever else that would form, it costs 0.27 eV less.", "The following capture's numbers are only for information, and aren't settled, since a carrier has a wide orbital, which so small a cell confines. At a charge of +2 the defect can capture a hole from the valence-band top, which frees 0.57 eV. The atoms then move, by 6.2 amu^½ Å in mass-weighted distance. Any error in HSE06's gap passes into these energies. This capture is at the level (+3/+2), 0.57 eV above the valence-band top and 0.49 eV below the conduction-band bottom. That isn't among the levels above, since the state at a charge of +2 misses being stable by 0.32 eV where it comes nearest. In that state, with one unpaired electron and 45% of the atoms' spin on one Se and one As, it has 3 Se at 2.04 to 2.08 Å and 1 As at 2.08 Å, and one As atom has moved 1.3 Å away from it.", "With the Fermi level less than 0.07 eV above the valence-band top its energy is below zero, so it would form until it had pushed the Fermi level back.", "The chemical potentials rest on energies at 0 K in r²SCAN+rVV10, by our DFT code, of the elements, the host and any competing phases, each relaxed within its symmetry and searched for lower magnetic states in small cells. Those phases were picked from lists of known and predicted crystals by earlier calculations and learned potentials' estimates, so one may have been missed. Unmeasured cells that seem to be only the host with a little of the guest weren't counted.", "The potentials depend on a compound of which our lists have no measured structure. If it isn't really so stable, the defect would usually cost less.", "By these energies, which may misrank them, this crystal lies at least 14 meV per atom above another form of its formula. Competing phases that are at least four fifths that formula were raised by as much for that part of their atoms, or that difference would count many times over."], "on HSE06": ["Our DFT code then relaxed the perfect cell and eight of the defect's structures in HSE06, on the same lattice but without dispersion forces. The perfect cell's atoms moved by up to 0.04 Å, which gained 0.10 eV, and the defect's structures were given the same moves beforehand. The valence-band top and the gap of 1.02 eV are HSE06's by our DFT code for the crystal's own cell, whose atoms were relaxed likewise, but on a k-mesh and with its symmetry kept. That narrowed the gap by 0.04 eV.", "At each structure's end our DFT code searched for a lower electronic state, with the net spin free. The atoms were held in that search, so it can miss a state that is lower only once they have moved. For the states that count it found none more than 0.03 eV lower.", "At a charge of −1 the defect was also relaxed from the structure and spin that it has in DD-RSH-CAM, which gave no clearly lower state that it holds tightly.", "With r²SCAN+rVV10, VASP also relaxed the states that are stable or nearly so in a larger supercell, of 100 atoms whose images lie 13.7 Å apart, and corrected them likewise. That changed their energies by +0.16 eV at +3, +0.16 eV at +2, +0.08 eV at +1, +0.02 eV at 0, +0.06 eV at −1, +0.31 eV at −2 and +0.08 eV at −3. In that cell they and the perfect crystal were last relaxed with four k-points in place of one, which by itself changed their energies by up to 0.11 eV, except that a state with a trapped or a widely spread carrier kept one, and takes that change from a state without it. HSE06 wasn't run in that cell, and its energies at those charges are given the same changes. Any other charge takes the change of the nearest one that was repeated.", "As the Fermi level rises through the gap, the defect's charge goes from +3 to +1, then −3. (+3/+1) lies 0.28 eV above the valence-band top and 0.75 eV below the conduction-band bottom. It takes more than one electron at once (negative U), and there the charge +2 lies 0.27 eV higher. (+1/−3) lies 0.78 eV above the valence-band top and 0.24 eV below the conduction-band bottom. It takes more than one electron at once (negative U), and there the charge 0 lies 0.24 eV higher by a hydrogen-like estimate, −1 lies 0.11 eV higher and −2 lies 0.57 eV higher.", "Counting from the valence-band top, the study from r²SCAN+rVV10's energies, in HSE06's gap of 1.06 eV on r²SCAN's structure, has (+3/+1) at 0.24 eV; (+1/−3) at 0.84 eV.", "At a charge of +3, it has 1 As at 2.03 Å and 3 Se at 2.05 Å, and one As atom has moved 1.0 Å away from it. At a charge of +1, it has 3 Se at 2.06 Å and 1 As at 2.10 Å, and one As atom has moved 1.5 Å away from it. At a charge of −3, it has 3 Se at 2.05 Å and 1 As at 2.10 Å, and one As atom has moved 1.7 Å away from it.", "At a charge of −1 it can rearrange, but the best such structure that was found misses being stable by 0.11 eV where it comes nearest: it has 3 Se at 2.04 to 2.09 Å and 1 As at 2.06 Å, and one As atom has moved 1.6 Å away from it.", "The defect's own relaxation in HSE06 gained 0.04 eV at +3, 0.03 eV at +2, 0.08 eV at +1, 0.45 eV at 0, 0.14 eV at −1, 0.10 eV at −2 and 0.46 eV at −3.", "The following capture's numbers are only for information, and aren't settled, since one of its two states isn't counted as stable. At a charge of +2 the defect can capture a hole from the valence-band top, which frees 0.54 eV. The atoms then move, by 6.5 amu^½ Å in mass-weighted distance, and give 0.58 eV to phonons, which is more than that, so it gives off no light. Of that relaxation, 0.05 eV is the correction for the cell's size, mostly for the ions' polarisation beyond it. The motion and its forces are only those within the cell. By the forces that set off that motion, the phonons' mean energy is 11 meV, and so the Huang–Rhys factor is 54. The two states' parabolas cross 0.00 eV up, which is the classical barrier to capture without light. Any error in HSE06's gap passes into these energies. This capture is at the level (+3/+2), 0.54 eV above the valence-band top and 0.48 eV below the conduction-band bottom. That isn't among the levels above, since the state at a charge of +2 misses being stable by 0.27 eV where it comes nearest. In that state, with one unpaired electron and 46% of the atoms' spin on one Se and one As, it has 3 Se at 2.03 to 2.06 Å and 1 As at 2.07 Å, and one As atom has moved 1.3 Å away from it."], "on DD-RSH-CAM": ["Our DFT code then relaxed the perfect cell and nine of the defect's structures in DD-RSH-CAM, on the same lattice but without dispersion forces. The perfect cell's atoms moved by up to 0.04 Å, which gained 0.06 eV, and the defect's structures were given the same moves beforehand. The valence-band top and the gap of 0.94 eV are DD-RSH-CAM's by our DFT code for the crystal's own cell, whose atoms were relaxed likewise, but on a k-mesh and with its symmetry kept. That narrowed the gap by 0.02 eV. DD-RSH-CAM's share of exact exchange falls from 100% at short range to 6% at long range, which is the inverse of the crystal's electronic permittivity, and is half way between at 0.4 Å.", "At each structure's end our DFT code searched for a lower electronic state, with the net spin free. The atoms were held in that search, so it can miss a state that is lower only once they have moved. For the states that count it found none more than 0.03 eV lower.", "At a charge of 0 the defect was also relaxed from the structure and spin that it has in HSE06, which gave the state that counts, whose gain on relaxing is from there. At a charge of −1 the defect was also relaxed from the structure and spin that it has in HSE06, which gave no clearly lower state that it holds tightly.", "With r²SCAN+rVV10, VASP also relaxed the states that are stable or nearly so in a larger supercell, of 100 atoms whose images lie 13.7 Å apart, and corrected them likewise. That changed their energies by +0.16 eV at +3, +0.16 eV at +2, +0.08 eV at +1, +0.02 eV at 0, +0.06 eV at −1, +0.31 eV at −2 and +0.08 eV at −3. In that cell they and the perfect crystal were last relaxed with four k-points in place of one, which by itself changed their energies by up to 0.11 eV, except that a state with a trapped or a widely spread carrier kept one, and takes that change from a state without it. DD-RSH-CAM wasn't run in that cell, and its energies at those charges are given the same changes. Any other charge takes the change of the nearest one that was repeated. An exception is a charge of −3, where DD-RSH-CAM's energy is changed by +0.31 eV instead. There the larger cell seems to have fallen into a lower form that DD-RSH-CAM's cell already has, and whose gain would otherwise count twice. Relaxed in r²SCAN+rVV10 from DD-RSH-CAM's structure, and corrected likewise, the first cell too ends below its earlier energy, by at least the part that is left out.", "As the Fermi level rises through the gap, the defect's charge goes from +3 to +1, then −3. (+3/+1) lies 0.26 eV above the valence-band top and 0.68 eV below the conduction-band bottom. It takes more than one electron at once (negative U), and there the charge +2 lies 0.23 eV higher. (+1/−3) lies 0.79 eV above the valence-band top and 0.15 eV below the conduction-band bottom. It takes more than one electron at once (negative U), and there the charge 0 lies 0.14 eV higher by a hydrogen-like estimate, −1 lies 0.04 eV higher and −2 lies 0.37 eV higher.", "Counting from the valence-band top, the study from r²SCAN+rVV10's energies, in HSE06's gap of 1.1 eV, has (+3/+1) at 0.24 eV; (+1/−3) at 0.84 eV. That puts (+3/+1) 0.82 eV and (+1/−3) 0.22 eV below HSE06's conduction-band bottom.", "At a charge of +3, it has 1 As at 2.03 Å and 3 Se at 2.06 Å, and one As atom has moved 1.0 Å away from it. At a charge of +1, it has 3 Se at 2.04 to 2.08 Å and 1 As at 2.11 Å, and one As atom has moved 1.5 Å away from it. At a charge of −3, it has 3 Se at 2.05 Å and 1 As at 2.10 Å, and one As atom has moved 1.7 Å away from it.", "At a charge of −1 it can rearrange, but the best such structure that was found misses being stable by 0.04 eV where it comes nearest: it has 3 Se at 2.04 to 2.09 Å and 1 As at 2.07 Å, and one As atom has moved 1.6 Å away from it.", "The defect's own relaxation in DD-RSH-CAM gained 0.03 eV at +3, 0.02 eV at +2, 0.03 eV at +1, 0.04 eV at 0, 0.06 eV at −1, 0.06 eV at −2 and 0.32 eV at −3.", "The following capture's numbers are only for information, and aren't settled, since one of its two states isn't counted as stable. At a charge of +2 the defect can capture a hole from the valence-band top, which frees 0.49 eV. The atoms then move, by 6.5 amu^½ Å in mass-weighted distance, and give 0.53 eV to phonons, which is more than that, so it gives off no light. Of that relaxation, 0.04 eV is the correction for the cell's size, mostly for the ions' polarisation beyond it. The motion and its forces are only those within the cell. By the forces that set off that motion, the phonons' mean energy is 10 meV, and so the Huang–Rhys factor is 53. The two states' parabolas cross 0.00 eV up, which is the classical barrier to capture without light. Any error in DD-RSH-CAM's gap passes into these energies. This capture is at the level (+3/+2), 0.49 eV above the valence-band top and 0.45 eV below the conduction-band bottom. That isn't among the levels above, since the state at a charge of +2 misses being stable by 0.23 eV where it comes nearest. In that state, with one unpaired electron and 43% of the atoms' spin on one Se and one As, it has 3 Se at 2.03 to 2.07 Å and 1 As at 2.07 Å, and one As atom has moved 1.3 Å away from it."]}, "run_times": ["HSE06 single point, with a search for lower states, in our DFT code, 2 runs (50 to 51 atoms): 122 to 279 s each on 8 vCPUs (Intel Xeon).", "HSE06 relaxation, with a search for lower states, in our DFT code, 10 runs (50 to 51 atoms): 223 to 2,364 s each on 8 vCPUs (AMD EPYC, Intel Xeon).", "HSE06 band edges of the host in our DFT code (10 atoms): 22 s on 16 vCPUs (AMD EPYC).", "HSE06 relaxation of the host's own cell in our DFT code (10 atoms): 69 s on 8 vCPUs (AMD EPYC).", "HSE06 band edges of the host in our DFT code (10 atoms): 39 s on 8 vCPUs (AMD EPYC).", "DD-RSH-CAM single point, with a search for lower states, in our DFT code, 2 runs (50 to 51 atoms): 203 to 342 s each on 8 vCPUs (Intel Xeon).", "DD-RSH-CAM relaxation, with a search for lower states, in our DFT code, 11 runs (50 to 51 atoms): 201 to 1,891 s each on 8 vCPUs (AMD EPYC, Intel Xeon).", "DD-RSH-CAM band edges of the host in our DFT code (10 atoms): 30 s on 16 vCPUs (AMD EPYC).", "DD-RSH-CAM relaxation of the host's own cell in our DFT code (10 atoms): 66 s on 8 vCPUs (AMD EPYC).", "DD-RSH-CAM band edges of the host in our DFT code (10 atoms): 181 s on 8 vCPUs (Intel Xeon).", "HSE06 single point of a reference in our DFT code (12 atoms): 18 s on 8 vCPUs (AMD EPYC).", "r²SCAN+rVV10 single point, with a search for lower states, in our DFT code, 4 runs (50 to 51 atoms): 62 to 133 s each on 8 vCPUs (AMD EPYC, Intel Xeon).", "r²SCAN+rVV10 single point of a reference in our DFT code (12 atoms): 3 s on 8 vCPUs (AMD EPYC)."]}